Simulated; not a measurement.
{"material": "amorphous SiO₂/largely crystalline HfO₂ with an oxide layer of 50% Ce and 50% Gd, at 10.9×10¹⁴ cations/cm²", "family": "thinner and thicker dipole layers between amorphous silica and largely crystalline hafnia", "design": {"dopant": "Ce", "codopant": "Gd", "share": 50, "cations": 12}, "added_cations_1e14_per_cm2": {"Ce": 5.44, "Gd": 5.44}, "method": "Learned potentials made this structure. NEP89 quenched the two films, and PET-MAD relaxed them, and then, with every mass set to 25 u, melted the middle of the stack at 5000 K, held it at 3200 K for 4.5 ps, cooled it to 1400 K in 9 ps and then to 100 K, and relaxed it. r²SCAN in VASP at 420 eV (PAW, Γ point, dipole correction) then relaxed it for up to 12 steps, towards 0.12 eV/Å. Atoms tagged 0 stayed where the potentials put them, and those tagged 2 moved as one body. A threshold shift is the vacuum step of a blank, which is the same stack with a layer of HfO₂, less this stack's. The learned potential is poor for open 4f shells, so it melted Y in place of Gd, and only the DFT relaxation tells the two apart. There Gd is trivalent, with its 4f electrons held in the core, so their levels are left out of the gap. Our DFT code has no PAW file of Eu, Gd or Yb with 4f in the core, so VASP calculated these cells. The undoped ones are our DFT code's. The blank's layer has as many cations as this one. What HSE06 adds to the blank is taken from a blank with eight. No cell was tested for whether bonds still join the silica to the hafnia.", "check_against_measurements": "At this dose the method failed its check. With La, Al and Y, mean shifts from the blank were 0.37 V off, where predicting no shift gives 0.29, though the three came out in the measured order. From the stack with no layer, which wasn't the check's zero, they were 0.20 V off. The measured values were interpolated or scaled from other doses, and the other elements and quantities are unchecked at this one. No measured shift was compared for Ce. Measured with Gd alone, in other stacks: about −0.35 V from a cap of unknown dose, though +0.11 V without the gate's silicon overlayer (Caraveo-Frescas et al., Applied Physics Letters, 2012).", "limits": "There is no silicon channel, gate metal or fixed charge, and the layer was put at the interface by hand. The potentials have no explicit long-range electrostatics. PET-MAD's energies favour large dipoles more than r²SCAN's do, so it probably exaggerates differences between layers. The slab's free faces can set its gap. The melt's height is fixed by an assumed volume for each oxide, which the added thickness mostly repeats.", "note": "This is one small glass. Its step scatters from glass to glass by 0.6 to 1.2 V, depending on the layer, so only the mean of many is a prediction. A state's shares are of its weight inside VASP's PAW spheres, and another division would give other shares.", "zero_of_the_shifts": "The blank only adds HfO₂ to HfO₂, which should shift nothing, yet its vacuum step lies 0.41 ± 0.05 V from that of the stack with no layer, for an unknown cause. So the zero of these shifts is unsure by about that much, and those from the blank were mostly more negative than the measured ones.", "threshold_shift_of_all_cells_V": {"mean": -0.702, "standard_error": 0.07, "cells": 125, "mean_from_the_stack_with_no_layer": -0.285}, "r2SCAN": {"vacuum_step_hafnia_less_silica_eV": -0.211, "slab_gap_eV": 0.906, "highest_filled_state_shares": {"O": 0.95, "Si": 0.0, "Hf": 0.05, "Gd": 0.0, "Ce": 0.0}, "lowest_empty_state_shares": {"O": 0.01, "Si": 0.0, "Hf": 0.0, "Gd": 0.0, "Ce": 0.99}, "threshold_shift_V": -1.581, "largest_force_left_eV_per_angstrom": 0.367, "dopants": {"Ce": {"effective_coordination_number": 5.06, "oxygen_bond_angstrom": 2.247, "share_of_its_oxygens_on_Si": 0.36, "share_of_its_oxygens_on_Hf": 0.5}, "Gd": {"effective_coordination_number": 4.98, "oxygen_bond_angstrom": 2.287, "share_of_its_oxygens_on_Si": 0.34, "share_of_its_oxygens_on_Hf": 0.52}}, "Si_O_Si_bridges": 41, "oxygens_on_one_Si": 14, "O_O_bonds": 0}, "structure_from_the_learned_potentials": {"cell_angstrom": [10.5, 10.5, 31.0], "elements": "O O O O O O Si Si Si O O O Si O Si Si Si Si O O O O O Si O O O Si O O Si O O O Si O O O Si O O Si O O O O O Si Si O Si O O O O O Si O O Si O Si O Si Si Si O O Si O O O O Hf Hf O Hf Hf O O Hf O O O Hf O O O O O O O Hf O Hf O O O O O Hf Hf O O O Hf Hf Hf O Hf O Hf O O O Hf O Hf O O O O O Hf O O O O O Hf O O Hf O Hf O O O Hf O O Hf Hf O O O Gd O Gd O O Gd Ce O O Gd O O Gd O Ce Gd O Ce O O Ce O O O Ce O Ce O O O O", "tags": "110011000000110100011000011101011011011011000001000010111000010101010111122221121222212121222121212221222112111121121212212111122212111111112212111111111111111111111111111111111", "positions_angstrom": [[9.51, 5.307, 14.92], [3.098, 4.42, 12.872], [2.245, 6.961, 5.996], [9.739, 0.756, 5.209], [0.467, 1.302, 10.91], [8.635, 2.603, 13.805], [4.377, 3.445, 6.777], [8.325, 4.834, 6.558], [2.793, 5.748, 6.924], [3.972, 4.904, 6.145], [1.731, 2.239, 8.848], [9.006, 8.667, 5.537], [5.744, 7.181, 11.665], [2.424, 2.894, 17.496], [6.05, 4.673, 8.786], [7.101, 2.142, 13.68], [5.438, 9.182, 6.614], [8.047, 7.608, 6.334], [8.058, 1.578, 6.98], [4.584, 0.067, 10.453], [4.383, 7.576, 10.843], [2.16, 9.079, 7.747], [0.265, 2.458, 6.786], [9.608, 6.411, 8.569], [4.755, 3.789, 8.338], [6.91, 4.122, 10.046], [0.812, 5.71, 12.626], [0.703, 10.236, 11.291], [3.973, 8.956, 5.938], [9.349, 7.634, 12.03], [6.451, 1.424, 6.858], [6.547, 2.908, 12.266], [3.039, 2.004, 11.103], [10.213, 9.863, 7.417], [8.59, 6.474, 11.294], [2.748, 5.652, 10.552], [1.187, 9.284, 5.339], [5.401, 5.97, 9.427], [3.614, 0.568, 11.632], [9.506, 5.06, 7.67], [9.431, 5.92, 10.062], [2.009, 4.989, 11.829], [5.422, 9.258, 8.257], [1.712, 4.614, 7.396], [3.032, 2.526, 6.664], [6.487, 8.022, 6.207], [5.645, 2.652, 6.146], [3.887, 6.454, 9.743], [9.346, 2.083, 6.12], [3.34, 6.514, 8.237], [2.411, 8.58, 6.211], [6.914, 4.845, 7.405], [4.075, 0.763, 13.172], [8.411, 7.38, 7.943], [0.537, 9.398, 9.911], [10.258, 9.918, 12.545], [1.604, 2.352, 10.453], [0.404, 7.352, 8.34], [8.251, 6.157, 5.621], [1.647, 2.975, 7.418], [6.047, 0.08, 6.054], [2.712, 1.329, 17.238], [5.942, 1.275, 8.391], [6.787, 4.354, 11.647], [10.173, 9.781, 5.796], [5.828, 10.426, 9.379], [8.738, 3.546, 5.636], [7.112, 10.125, 10.294], [0.667, 8.96, 8.36], [5.746, 5.558, 12.186], [8.26, 7.867, 14.427], [5.969, 8.261, 12.832], [5.557, 7.268, 15.507], [2.056, 4.417, 24.258], [9.053, 4.411, 24.264], [0.304, 0.276, 23.966], [0.309, 7.0, 25.36], [3.844, 4.317, 17.87], [5.905, 7.074, 21.67], [7.307, 5.526, 23.979], [0.017, 7.923, 21.573], [7.307, 0.277, 23.973], [5.558, 5.857, 25.791], [0.288, 2.997, 23.775], [3.805, 1.748, 25.359], [7.534, 3.75, 20.173], [2.054, 0.608, 25.776], [5.556, 3.426, 17.813], [5.552, 3.045, 25.744], [3.116, 6.635, 21.026], [2.064, 8.3, 25.722], [3.823, 8.25, 23.771], [0.3, 1.749, 25.358], [9.16, 9.398, 22.113], [3.814, 7.003, 25.359], [0.737, 3.918, 19.78], [9.06, 8.298, 25.736], [6.599, 8.513, 19.434], [2.06, 5.861, 25.782], [2.047, 3.047, 25.725], [5.559, 9.662, 24.255], [0.01, 5.672, 16.801], [9.056, 0.602, 25.784], [3.808, 0.277, 23.965], [5.564, 8.299, 25.734], [7.181, 5.525, 21.274], [7.304, 8.759, 21.4], [5.558, 4.412, 24.267], [8.192, 2.055, 18.286], [3.872, 3.186, 21.497], [2.13, 4.179, 22.2], [1.793, 5.796, 19.914], [5.55, 0.602, 25.782], [0.889, 7.918, 19.699], [3.454, 4.302, 19.832], [7.303, 1.749, 25.366], [1.822, 5.74, 17.829], [9.055, 9.662, 24.257], [5.6, 9.572, 22.213], [9.062, 5.855, 25.788], [3.813, 2.998, 23.778], [5.79, 9.356, 17.088], [3.811, 5.524, 23.974], [7.392, 4.1, 18.199], [1.926, 9.25, 22.016], [5.642, 4.257, 22.119], [5.286, 1.869, 20.744], [9.046, 3.046, 25.742], [7.301, 2.995, 23.781], [2.057, 9.666, 24.251], [9.781, 7.382, 17.198], [0.305, 5.523, 23.973], [4.147, 8.085, 21.712], [7.372, 0.208, 20.538], [2.251, 10.485, 20.4], [3.605, 1.164, 15.85], [6.063, 2.856, 14.715], [4.402, 6.417, 17.848], [0.181, 3.795, 21.696], [9.453, 4.228, 17.704], [0.303, 8.248, 23.774], [7.311, 7.002, 25.366], [6.197, 7.247, 17.854], [7.313, 8.247, 23.776], [6.996, 0.508, 13.609], [3.924, 9.344, 20.163], [7.902, 9.482, 12.207], [3.357, 0.608, 18.525], [7.244, 6.009, 14.772], [0.534, 0.135, 19.338], [8.842, 4.457, 22.213], [3.367, 6.761, 15.886], [5.429, 9.444, 15.003], [1.302, 6.446, 15.319], [1.118, 3.732, 11.164], [0.446, 9.091, 17.77], [2.264, 10.095, 11.825], [0.391, 5.949, 21.355], [5.555, 0.021, 19.18], [6.776, 5.837, 19.284], [10.317, 7.492, 14.113], [10.366, 3.736, 13.536], [9.672, 2.164, 20.983], [1.834, 0.125, 14.543], [1.306, 0.588, 16.829], [3.806, 4.619, 15.74], [7.35, 2.059, 21.499], [0.543, 9.175, 15.355], [3.374, 8.903, 15.022], [7.265, 5.754, 16.858], [10.12, 2.246, 18.822], [1.501, 2.272, 14.156], [3.85, 3.009, 14.332], [7.19, 7.207, 10.859], [2.549, 1.668, 21.244], [8.565, 7.104, 21.223], [8.21, 5.094, 12.172]]}, "structure_after_r2SCAN": {"cell_angstrom": [10.5, 10.5, 31.0], "elements": "O O O O O O Si Si Si O O O Si O Si Si Si Si O O O O O Si O O O Si O O Si O O O Si O O O Si O O Si O O O O O Si Si O Si O O O O O Si O O Si O Si O Si Si Si O O Si O O O O Hf Hf O Hf Hf O O Hf O O O Hf O O O O O O O Hf O Hf O O O O O Hf Hf O O O Hf Hf Hf O Hf O Hf O O O Hf O Hf O O O O O Hf O O O O O Hf O O Hf O Hf O O O Hf O O Hf Hf O O O Gd O Gd O O Gd Ce O O Gd O O Gd O Ce Gd O Ce O O Ce O O O Ce O Ce O O O O", "tags": "110011000000110100011000011101011011011011000001000010111000010101010111122221121222212121222121212221222112111121121212212111122212111111112212111111111111111111111111111111111", "positions_angstrom": [[9.564, 5.655, 14.8], [3.096, 4.415, 12.864], [2.245, 6.961, 5.996], [9.739, 0.756, 5.209], [0.503, 1.311, 10.945], [8.548, 2.766, 13.982], [4.377, 3.445, 6.777], [8.325, 4.834, 6.558], [2.793, 5.748, 6.924], [3.972, 4.904, 6.145], [1.731, 2.239, 8.848], [9.006, 8.667, 5.537], [5.764, 7.232, 11.642], [2.887, 3.23, 16.844], [6.05, 4.673, 8.786], [7.068, 2.174, 13.755], [5.438, 9.182, 6.614], [8.047, 7.608, 6.334], [8.058, 1.578, 6.98], [4.656, 0.104, 10.467], [4.426, 7.64, 10.797], [2.16, 9.079, 7.747], [0.265, 2.458, 6.786], [9.608, 6.411, 8.569], [4.755, 3.789, 8.338], [6.838, 4.105, 10.095], [0.863, 5.797, 12.534], [0.797, 10.243, 11.276], [3.973, 8.956, 5.938], [9.421, 7.63, 11.924], [6.451, 1.424, 6.858], [6.47, 3.052, 12.452], [3.068, 2.047, 11.047], [10.213, 9.863, 7.417], [8.6, 6.475, 11.257], [2.86, 5.642, 10.548], [1.187, 9.284, 5.339], [5.449, 6.024, 9.359], [3.68, 0.649, 11.611], [9.506, 5.06, 7.67], [9.404, 5.862, 10.035], [2.052, 5.008, 11.794], [5.422, 9.258, 8.257], [1.712, 4.614, 7.396], [3.032, 2.526, 6.664], [6.487, 8.022, 6.207], [5.645, 2.652, 6.146], [3.94, 6.491, 9.719], [9.346, 2.083, 6.12], [3.34, 6.514, 8.237], [2.411, 8.58, 6.211], [6.914, 4.845, 7.405], [4.107, 0.885, 13.148], [8.411, 7.38, 7.943], [0.554, 9.411, 9.909], [10.435, 9.872, 12.583], [1.615, 2.38, 10.448], [0.404, 7.352, 8.34], [8.251, 6.157, 5.621], [1.647, 2.975, 7.418], [6.047, 0.08, 6.054], [2.794, 1.604, 17.074], [5.942, 1.275, 8.391], [6.74, 4.415, 11.687], [10.173, 9.781, 5.796], [5.864, 10.424, 9.368], [8.738, 3.546, 5.636], [7.157, 10.098, 10.248], [0.667, 8.96, 8.36], [5.709, 5.626, 12.163], [8.464, 8.251, 14.268], [6.064, 8.214, 12.871], [5.74, 7.833, 15.664], [2.28, 4.738, 24.034], [9.277, 4.732, 24.04], [0.528, 0.597, 23.742], [0.533, 7.322, 25.135], [4.126, 4.656, 17.701], [6.128, 7.417, 21.424], [7.531, 5.847, 23.755], [0.222, 8.213, 21.415], [7.531, 0.598, 23.749], [5.782, 6.178, 25.566], [0.512, 3.319, 23.551], [4.029, 2.069, 25.135], [7.851, 4.11, 19.982], [2.278, 0.929, 25.552], [5.766, 3.695, 17.714], [5.777, 3.366, 25.519], [3.408, 6.93, 20.753], [2.288, 8.622, 25.498], [4.047, 8.571, 23.546], [0.524, 2.07, 25.134], [9.391, 9.696, 21.906], [4.038, 7.324, 25.134], [0.895, 4.205, 19.561], [9.284, 8.619, 25.512], [6.86, 8.88, 19.204], [2.284, 6.182, 25.558], [2.271, 3.368, 25.501], [5.783, 9.984, 24.03], [0.153, 5.914, 16.692], [9.28, 0.924, 25.56], [4.032, 0.598, 23.74], [5.788, 8.62, 25.51], [7.412, 5.87, 21.086], [7.528, 9.087, 21.214], [5.783, 4.733, 24.042], [8.275, 2.303, 18.155], [4.08, 3.502, 21.326], [2.35, 4.539, 21.95], [2.029, 6.078, 19.758], [5.774, 0.924, 25.558], [1.108, 8.183, 19.519], [3.611, 4.52, 19.59], [7.527, 2.07, 25.142], [1.995, 6.028, 17.657], [9.279, 9.983, 24.033], [5.801, 9.889, 21.969], [9.286, 6.176, 25.564], [4.037, 3.319, 23.553], [5.857, 10.029, 16.961], [4.035, 5.846, 23.75], [7.588, 4.404, 18.023], [2.184, 9.524, 21.826], [5.869, 4.584, 21.895], [5.493, 2.236, 20.575], [9.27, 3.367, 25.518], [7.525, 3.317, 23.557], [2.281, 9.988, 24.026], [9.837, 7.544, 17.156], [0.529, 5.844, 23.749], [4.345, 8.423, 21.495], [7.605, 0.543, 20.403], [2.433, 10.835, 20.276], [3.637, 1.11, 15.74], [5.907, 2.435, 14.861], [4.565, 6.717, 17.804], [0.4, 4.121, 21.504], [9.605, 4.412, 17.434], [0.527, 8.569, 23.549], [7.535, 7.324, 25.141], [6.364, 7.534, 17.753], [7.537, 8.568, 23.552], [7.098, 0.563, 13.483], [4.088, 9.688, 19.947], [7.997, 9.481, 12.204], [3.401, 1.122, 18.465], [7.22, 6.527, 14.616], [0.682, 0.425, 19.312], [9.072, 4.778, 22.009], [3.46, 7.13, 15.859], [5.38, 10.048, 15.005], [1.43, 6.545, 15.162], [1.138, 3.778, 11.115], [0.413, 9.358, 17.736], [2.364, 10.129, 11.759], [0.619, 6.259, 21.162], [5.743, 0.447, 19.073], [6.985, 6.144, 19.092], [10.485, 7.654, 13.97], [10.311, 3.898, 13.558], [9.881, 2.468, 20.87], [1.831, 0.275, 14.465], [1.304, 1.0, 16.771], [4.245, 5.084, 15.539], [7.581, 2.412, 21.348], [0.667, 9.316, 15.386], [3.374, 9.138, 14.789], [7.328, 6.018, 16.673], [10.21, 2.48, 18.719], [1.504, 2.445, 14.16], [3.829, 3.225, 14.519], [7.209, 7.22, 10.831], [2.734, 1.997, 21.153], [8.785, 7.42, 21.009], [8.185, 5.14, 12.173]]}, "run_times": ["melt and quench of 2 cells with the learned potential PET-MAD, 64 runs (177 atoms): 2,506 to 5,642 s each on 4 vCPUs (AMD EPYC, Intel Xeon).", "r²SCAN relaxation in VASP, 128 runs (177 atoms): 2,319 to 20,330 s each on 16 vCPUs (AMD EPYC, Intel Xeon).", "HSE06 single point in VASP, 4 runs (177 atoms): 1,984 to 5,320 s each on 16 vCPUs (AMD EPYC)."]}